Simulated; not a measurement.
{"material": "V₃Pd on diamond(111)", "family": "contacts to diamond", "design": {"semiconductor": "diamond", "face": "(111)", "contact": "V3Pd", "termination": null}, "name": "V₃Pd on diamond(111)", "semiconductor": "diamond", "semiconductor_face": "(111)", "contact": "V3Pd", "contact_structure": "relaxed from COD 1523039", "contact_space_group": "Pm-3n", "spin": "none, so any magnetic order is left out", "terminating_element": null, "segregated_element": null, "method": "Periodic cells of alternating semiconductor and contact, each with two interfaces and its own orientation of the contact, which takes the strain. The learned potential PET-MAD chose each cell's endings and arrangement. Our DFT code then relaxed all but the semiconductor's middle in r²SCAN (PAW, 480 eV). A barrier joins r²SCAN's Fermi level to the bulk's HSE06 band edges through the electrostatic potential in that middle, with spin–orbit coupling in the valence edge. It and the interface energy are means of the cell's two interfaces. The interface energy is against the bulk semiconductor and the strained contact, whose strain energy is the learned potential's, at the chemical potentials given, which are in the middle of any range that is left free, and against the pure element for any added atoms. That with no reservoir has each cell at the potentials that favour it least, of those that the two crystals allow. A relaxation has settled once its forces are under 0.12 eV/Å and the next step promises under 0.03 eV, or once they are under 0.35 eV/Å and two steps have gained under 0.03 eV.", "check_against_measurements": {"summary": "This method failed its comparison with measurements on such contacts. Against published hole barriers of 38 contacts on bare or terminated diamond, it was 0.62 eV off (root mean square), and 0.31 eV too high on average. The difference between two contacts or terminations was 0.66 eV off, which ties with the 0.67 eV of predicting none. Compounds and interface energies are unchecked. That comparison came before terminated faces were made to keep their order, and a rerun of most of those cases was no better. The calculated gap is 5.30 eV, against a measured 5.47 (as quoted by Baumann and Nemanich, Journal of Applied Physics 83, 2072, 1998). So these values are this method's, and aren't known to be a real contact's.", "properties": {}}, "notes": ["every interface is clean and at 0 K; the search lets the outer 3 to 4 Å of each crystal mix, which for a reactive metal can take up most or all of the contact, as that may be only 11 Å thick", "the search is short and can miss the lowest arrangement, and the barriers have no image lowering or band bending", "the k-mesh is shifted to leave out the zone's centre, so states at a band's very edge aren't sampled; a negative barrier means that the Fermi level lies in the band, and its size is rough", "VASP supplied the band edges' small steps from the k-mesh to the true extrema, and the spin–orbit shift"], "electron_barrier_eV": 3.89, "hole_barrier_eV": 1.41, "hse06_band_gap_eV": 5.3, "interface_energy_J_per_m2": 3.17, "interface_energy_with_no_reservoir_J_per_m2": 3.25, "values_are": "means over the cells", "cells_without_a_result": 0, "barrier_standard_error_eV": 0.1, "barrier_standard_error_is": "from the 0.14 eV by which such a contact's cells usually scatter", "chemical_potentials_against_the_elements_eV": {"C": 0.0, "V": -0.09, "Pd": -0.28}, "cells": [{"contact_face": "(111)", "contact_strains_percent": [-1.5, -1.5], "area_angstrom2": 38.4, "formula": "C127Pd9V31", "electron_barrier_eV": 3.86, "hole_barrier_eV": 1.44, "interface_energy_J_per_m2": 3.09, "rough_electron_barriers_at_the_semiconductors_upper_and_lower_faces_from_the_field_in_its_middle_eV": [3.95, 3.77], "k_mesh": [6, 6, 1], "largest_force_eV_per_angstrom": 0.286, "relaxation_settled": true, "thickest_mixed_layer_angstrom": 0.0, "contact_atoms": 40, "contact_atoms_over_3.6_angstrom_from_the_semiconductors": 24, "structure_from_the_learned_potential": {"lattice_angstrom": [[-1.259, 6.541, 0.0], [-5.035, -4.361, 0.0], [-1.731, -0.692, 32.97]], "species": ["V", "V", "V", "Pd", "V", "V", "V", "Pd", "V", "V", "V", "V", "C", "C", "C", "C", "C", "C", "C", "C", "C", "C", "C", "C", "C", "C", "C", "C", "C", "C", "C", "C", "C", "C", "C", "C", "C", "C", "C", "C", "C", "C", "C", "C", "C", "C", "C", "C", "C", "C", "C", "C", "C", "C", "C", "C", "C", "C", "C", "C", "C", "C", "C", "C", "C", "C", "C", "C", "C", "C", "C", "C", "C", "C", "C", "C", "C", "C", "C", "C", "C", "C", "C", "C", "C", "C", "C", "C", "C", "C", "C", "C", "C", "C", "C", "C", "C", "C", "C", "C", "C", "C", "C", "C", "C", "C", "C", "C", "C", "C", "C", "C", "C", "C", "C", "C", "C", "C", "C", "C", "C", "C", "C", "C", "C", "C", "C", "C", "C", "C", "C", "C", "C", "C", "C", "C", "C", "C", "C", "V", "V", "V", "V", "Pd", "V", "V", "Pd", "V", "V", "V", "Pd", "V", "V", "V", "Pd", "V", "V", "V", "Pd", "V", "V", "V", "Pd", "V", "V", "V", "Pd"], "cartesian_positions_angstrom": [[-1.26, 1.856, -13.04], [-5.314, 0.164, -13.031], [-3.498, -2.016, -13.038], [-3.776, 2.182, -12.429], [-2.146, 4.125, -11.783], [-5.018, -3.917, -11.785], [-2.909, -0.207, -11.78], [-5.041, -1.457, -10.744], [-2.386, 1.607, -10.173], [-3.973, 3.672, -10.172], [-4.959, 1.263, -10.171], [-1.252, -0.728, -10.051], [-5.039, -1.458, -8.531], [-2.536, 2.914, -8.465], [-3.759, 0.736, -8.466], [-5.034, 2.886, -8.465], [-1.272, 0.725, -8.453], [-1.252, 5.101, -8.448], [-2.509, -1.466, -8.45], [-3.777, -0.734, -8.023], [-1.257, 3.638, -8.018], [-5.041, -2.91, -8.014], [-2.524, 1.454, -7.963], [-3.775, 3.624, -7.961], [-5.027, 1.456, -7.961], [-1.258, -0.727, -7.929], [-3.782, -0.72, -6.436], [-1.262, 3.631, -6.428], [-5.028, -2.901, -6.426], [-2.522, 1.462, -6.404], [-3.783, 3.633, -6.402], [-5.038, 1.456, -6.403], [-1.26, -0.724, -6.398], [-5.039, -0.002, -5.915], [-1.254, 2.18, -5.918], [-3.778, -2.168, -5.916], [-2.523, 0.002, -5.907], [-0.003, 0.007, -5.904], [-2.52, 4.36, -5.905], [-3.782, 2.182, -5.902], [-3.779, -2.172, -4.366], [-2.523, 0.003, -4.362], [-1.259, 2.184, -4.371], [-5.038, 0.0, -4.364], [-3.778, 2.178, -4.359], [-2.516, 4.36, -4.361], [0.002, 0.008, -4.36], [-5.041, -1.453, -3.851], [-1.26, 5.092, -3.853], [-3.779, 0.724, -3.848], [-5.034, 2.914, -3.85], [-1.261, 0.732, -3.856], [-2.517, 2.908, -3.852], [-2.516, -1.451, -3.853], [-5.036, -1.454, -2.313], [-1.259, 5.088, -2.313], [-3.777, 0.727, -2.313], [-5.036, 2.907, -2.313], [-1.259, 0.727, -2.313], [-2.518, 2.907, -2.313], [-2.518, -1.454, -2.313], [-3.777, -0.727, -1.799], [-5.036, 1.454, -1.799], [-2.518, 1.454, -1.799], [-3.777, 3.634, -1.799], [-5.036, -2.907, -1.799], [-1.259, 3.634, -1.799], [-1.259, -0.727, -1.799], [-3.777, -0.727, -0.257], [-5.036, 1.454, -0.257], [-2.518, 1.454, -0.257], [-3.777, 3.634, -0.257], [-5.036, -2.907, -0.257], [-1.259, 3.634, -0.257], [-1.259, -0.727, -0.257], [-2.518, 0.0, 0.257], [-3.777, 2.18, 0.257], [-1.259, 2.18, 0.257], [-2.518, 4.361, 0.257], [-3.777, -2.18, 0.257], [-5.036, 0.0, 0.257], [-1.259, 6.541, 0.257], [-2.518, 0.0, 1.799], [-3.777, 2.18, 1.799], [-1.259, 2.18, 1.799], [-2.518, 4.361, 1.799], [-3.777, -2.18, 1.799], [-5.036, 0.0, 1.799], [-1.259, 6.541, 1.799], [-1.259, 0.727, 2.313], [-2.518, 2.907, 2.313], [-5.036, -1.454, 2.313], [-1.259, 5.088, 2.313], [-2.518, -1.454, 2.313], [-3.777, 0.727, 2.313], [-5.036, 2.907, 2.313], [-1.259, 0.724, 3.848], [-2.517, 2.907, 3.851], [-5.036, -1.451, 3.853], [-1.263, 5.086, 3.854], [-2.521, -1.455, 3.856], [-3.771, 0.73, 3.847], [-5.032, 2.912, 3.85], [-5.032, 1.456, 4.358], [-5.036, -2.906, 4.359], [-1.262, 3.633, 4.364], [-2.514, 1.454, 4.368], [-1.265, -0.727, 4.368], [-3.773, 3.631, 4.366], [-3.777, -0.72, 4.36], [-5.032, 1.452, 5.907], [-5.031, -2.904, 5.904], [-1.267, 3.635, 5.911], [-2.516, 1.451, 5.919], [-3.78, 3.632, 5.912], [-1.26, -0.726, 5.918], [-3.776, -0.722, 5.909], [0.002, -0.004, 6.402], [-5.038, -0.001, 6.407], [-3.774, 2.182, 6.42], [-1.256, 2.181, 6.409], [-3.768, -2.167, 6.42], [-2.531, 4.357, 6.428], [-2.52, 0.0, 6.438], [-5.024, -4.355, 7.943], [-1.237, 2.166, 7.956], [-5.028, 0.004, 7.968], [-3.77, -2.166, 7.989], [-3.779, 2.176, 7.998], [-2.506, 4.352, 8.003], [-2.517, 0.008, 8.046], [-5.057, 2.921, 8.416], [-1.243, 5.083, 8.426], [-1.229, 0.735, 8.467], [-5.033, -1.465, 8.47], [-3.795, 0.742, 8.504], [-2.505, -1.454, 8.518], [-2.476, 2.885, 8.524], [-2.191, 2.767, 10.053], [-5.134, -0.048, 10.118], [-0.792, -0.54, 10.136], [-4.215, 2.531, 10.227], [-0.442, 1.766, 10.624], [-3.005, -1.468, 10.776], [-2.931, 1.127, 11.422], [-2.059, 3.852, 11.675], [-5.538, 1.595, 12.23], [-4.575, -0.858, 12.795], [-1.769, -0.319, 12.811], [-4.02, 3.547, 12.902], [-1.708, 2.169, 13.54], [-4.579, -3.406, 14.289], [-1.724, 4.75, 14.311], [-3.941, 0.926, 14.25], [-2.998, -1.401, 14.979], [-1.421, 0.574, 15.695], [-3.28, 2.737, 15.633], [-5.514, -1.062, 15.679], [-5.496, 1.492, 16.369], [-3.293, 0.223, 17.073], [-4.248, -2.501, 17.058], [-2.68, 4.576, 17.072], [-1.729, 2.22, 17.79], [-5.194, -0.14, 18.459], [-0.779, -0.149, 18.46], [-4.242, 2.572, 18.464], [-2.992, -1.418, 19.165]]}, "structure_relaxed_in_r2scan": {"lattice_angstrom": [[-1.259, 6.541, 0.0], [-5.035, -4.361, 0.0], [-1.685, -0.623, 32.996]], "species": ["V", "V", "V", "Pd", "V", "V", "V", "Pd", "V", "V", "V", "V", "C", "C", "C", "C", "C", "C", "C", "C", "C", "C", "C", "C", "C", "C", "C", "C", "C", "C", "C", "C", "C", "C", "C", "C", "C", "C", "C", "C", "C", "C", "C", "C", "C", "C", "C", "C", "C", "C", "C", "C", "C", "C", "C", "C", "C", "C", "C", "C", "C", "C", "C", "C", "C", "C", "C", "C", "C", "C", "C", "C", "C", "C", "C", "C", "C", "C", "C", "C", "C", "C", "C", "C", "C", "C", "C", "C", "C", "C", "C", "C", "C", "C", "C", "C", "C", "C", "C", "C", "C", "C", "C", "C", "C", "C", "C", "C", "C", "C", "C", "C", "C", "C", "C", "C", "C", "C", "C", "C", "C", "C", "C", "C", "C", "C", "C", "C", "C", "C", "C", "C", "C", "C", "C", "C", "C", "C", "C", "V", "V", "V", "V", "Pd", "V", "V", "Pd", "V", "V", "V", "Pd", "V", "V", "V", "Pd", "V", "V", "V", "Pd", "V", "V", "V", "Pd", "V", "V", "V", "Pd"], "cartesian_positions_angstrom": [[-1.264, 1.84, -13.087], [-5.333, 0.162, -13.073], [-3.484, -2.012, -13.078], [-3.777, 2.172, -12.436], [-2.163, 4.166, -11.762], [-5.054, -3.936, -11.736], [-2.874, -0.215, -11.742], [-5.044, -1.443, -10.865], [-2.356, 1.62, -10.213], [-4.001, 3.706, -10.239], [-4.979, 1.289, -10.205], [-1.266, -0.74, -10.014], [-5.041, -1.45, -8.55], [-2.538, 2.918, -8.483], [-3.767, 0.737, -8.48], [-5.038, 2.896, -8.482], [-1.267, 0.738, -8.46], [-1.254, 5.091, -8.46], [-2.528, -1.461, -8.458], [-3.785, -0.723, -8.04], [-1.264, 3.63, -8.039], [-5.035, -2.901, -8.04], [-2.533, 1.464, -7.968], [-3.781, 3.625, -7.964], [-5.03, 1.463, -7.969], [-1.265, -0.723, -7.933], [-3.781, -0.728, -6.44], [-1.252, 3.635, -6.44], [-5.037, -2.907, -6.441], [-2.52, 1.461, -6.406], [-3.78, 3.639, -6.406], [-5.035, 1.449, -6.407], [-1.267, -0.724, -6.402], [-5.032, -0.004, -5.915], [-1.256, 2.186, -5.926], [-3.786, -2.18, -5.923], [-2.528, 0.006, -5.914], [-0.003, -0.0, -5.915], [-2.513, 4.358, -5.917], [-3.781, 2.185, -5.908], [-3.779, -2.178, -4.373], [-2.519, 0.001, -4.367], [-1.257, 2.181, -4.375], [-5.04, -0.001, -4.365], [-3.778, 2.181, -4.364], [-2.52, 4.358, -4.371], [0.001, 0.003, -4.368], [-5.036, -1.455, -3.856], [-1.264, 5.088, -3.856], [-3.778, 0.727, -3.856], [-5.036, 2.91, -3.856], [-1.259, 0.73, -3.856], [-2.516, 2.905, -3.856], [-2.52, -1.454, -3.856], [-5.036, -1.454, -2.313], [-1.259, 5.088, -2.313], [-3.777, 0.727, -2.313], [-5.036, 2.907, -2.313], [-1.259, 0.727, -2.313], [-2.518, 2.907, -2.313], [-2.518, -1.454, -2.313], [-3.777, -0.727, -1.799], [-5.036, 1.454, -1.799], [-2.518, 1.454, -1.799], [-3.777, 3.634, -1.799], [-5.036, -2.907, -1.799], [-1.259, 3.634, -1.799], [-1.259, -0.727, -1.799], [-3.777, -0.727, -0.257], [-5.036, 1.454, -0.257], [-2.518, 1.454, -0.257], [-3.777, 3.634, -0.257], [-5.036, -2.907, -0.257], [-1.259, 3.634, -0.257], [-1.259, -0.727, -0.257], [-2.518, 0.0, 0.257], [-3.777, 2.18, 0.257], [-1.259, 2.18, 0.257], [-2.518, 4.361, 0.257], [-3.777, -2.18, 0.257], [-5.036, 0.0, 0.257], [-1.259, 6.541, 0.257], [-2.518, 0.0, 1.799], [-3.777, 2.18, 1.799], [-1.259, 2.18, 1.799], [-2.518, 4.361, 1.799], [-3.777, -2.18, 1.799], [-5.036, 0.0, 1.799], [-1.259, 6.541, 1.799], [-1.259, 0.727, 2.313], [-2.518, 2.907, 2.313], [-5.036, -1.454, 2.313], [-1.259, 5.088, 2.313], [-2.518, -1.454, 2.313], [-3.777, 0.727, 2.313], [-5.036, 2.907, 2.313], [-1.26, 0.724, 3.856], [-2.519, 2.909, 3.856], [-5.033, -1.455, 3.855], [-1.263, 5.086, 3.858], [-2.52, -1.451, 3.854], [-3.773, 0.724, 3.855], [-5.034, 2.909, 3.856], [-5.033, 1.451, 4.36], [-5.035, -2.909, 4.368], [-1.258, 3.633, 4.369], [-2.518, 1.453, 4.368], [-1.265, -0.73, 4.373], [-3.775, 3.637, 4.369], [-3.775, -0.726, 4.374], [-5.027, 1.452, 5.907], [-5.036, -2.91, 5.906], [-1.262, 3.631, 5.914], [-2.52, 1.452, 5.916], [-3.778, 3.64, 5.915], [-1.264, -0.73, 5.92], [-3.769, -0.724, 5.922], [-0.0, -0.008, 6.398], [-5.032, -0.006, 6.41], [-3.769, 2.188, 6.424], [-1.261, 2.174, 6.416], [-3.776, -2.175, 6.424], [-2.522, 4.355, 6.434], [-2.517, 0.006, 6.445], [-5.027, -4.353, 7.943], [-1.241, 2.169, 7.953], [-5.032, 0.004, 7.971], [-3.774, -2.173, 7.99], [-3.783, 2.175, 7.997], [-2.517, 4.366, 8.008], [-2.524, 0.006, 8.057], [-5.063, 2.92, 8.419], [-1.251, 5.087, 8.444], [-1.233, 0.738, 8.482], [-5.035, -1.485, 8.471], [-3.799, 0.74, 8.51], [-2.523, -1.454, 8.525], [-2.466, 2.906, 8.515], [-2.157, 2.831, 10.048], [-5.208, -0.135, 10.138], [-0.77, -0.484, 10.196], [-4.161, 2.572, 10.219], [-0.398, 1.788, 10.575], [-2.978, -1.443, 10.828], [-2.873, 1.18, 11.448], [-2.045, 3.874, 11.705], [-5.488, 1.589, 12.235], [-4.51, -0.822, 12.826], [-1.702, -0.28, 12.874], [-3.997, 3.539, 12.949], [-1.67, 2.214, 13.582], [-4.546, -3.386, 14.295], [-1.691, 4.805, 14.32], [-3.879, 0.995, 14.27], [-2.978, -1.363, 15.011], [-1.402, 0.597, 15.727], [-3.229, 2.804, 15.658], [-5.475, -1.011, 15.697], [-5.448, 1.54, 16.387], [-3.26, 0.288, 17.106], [-4.208, -2.453, 17.085], [-2.625, 4.617, 17.088], [-1.688, 2.265, 17.803], [-5.146, -0.088, 18.506], [-0.73, -0.095, 18.497], [-4.21, 2.644, 18.501], [-2.942, -1.351, 19.163]]}}, {"contact_face": "(111)", "contact_strains_percent": [-1.5, -1.5], "area_angstrom2": 38.4, "formula": "C156Pd7V25", "electron_barrier_eV": 3.92, "hole_barrier_eV": 1.38, "interface_energy_J_per_m2": 3.25, "k_mesh": [6, 6, 1], "largest_force_eV_per_angstrom": 0.176, "relaxation_settled": true, "thickest_mixed_layer_angstrom": 0.0, "contact_atoms": 32, "contact_atoms_over_3.6_angstrom_from_the_semiconductors": 16, "structure_from_the_learned_potential": {"lattice_angstrom": [[-1.259, 6.541, 0.0], [-5.035, -4.361, 0.0], [1.032, 0.487, 34.432]], "species": ["Pd", "V", "V", "V", "Pd", "V", "V", "V", "C", "C", "C", "C", "C", "C", "C", "C", "C", "C", "C", "C", "C", "C", "C", "C", "C", "C", "C", "C", "C", "C", "C", "C", "C", "C", "C", "C", "C", "C", "C", "C", "C", "C", "C", "C", "C", "C", "C", "C", "C", "C", "C", "C", "C", "C", "C", "C", "C", "C", "C", "C", "C", "C", "C", "C", "C", "C", "C", "C", "C", "C", "C", "C", "C", "C", "C", "C", "C", "C", "C", "C", "C", "C", "C", "C", "C", "C", "C", "C", "C", "C", "C", "C", "C", "C", "C", "C", "C", "C", "C", "C", "C", "C", "C", "C", "C", "C", "C", "C", "C", "C", "C", "C", "C", "C", "C", "C", "C", "C", "C", "C", "C", "C", "C", "C", "C", "C", "C", "C", "C", "C", "C", "C", "C", "C", "C", "C", "C", "C", "C", "C", "C", "C", "C", "C", "C", "C", "C", "C", "C", "C", "C", "C", "C", "C", "C", "C", "C", "C", "C", "C", "C", "C", "C", "C", "V", "V", "V", "V", "Pd", "V", "V", "V", "Pd", "V", "V", "V", "Pd", "V", "V", "V", "Pd", "V", "V", "V", "Pd", "V", "V", "V"], "cartesian_positions_angstrom": [[-4.952, 0.344, -14.288], [-1.566, 2.706, -13.788], [-2.321, -0.068, -13.333], [-4.858, -3.837, -13.212], [-3.748, 3.875, -12.774], [-4.727, -1.364, -12.231], [-1.406, 5.006, -12.161], [-3.677, 1.156, -12.153], [-1.409, 1.868, -12.083], [-1.268, 2.126, -10.574], [-1.264, 6.523, -10.544], [-2.544, 0.001, -10.521], [-3.766, -2.197, -10.524], [-5.032, 0.016, -10.515], [-2.519, 4.353, -10.507], [-3.773, 2.204, -10.451], [-2.525, -1.46, -10.05], [-5.019, -1.468, -10.044], [-5.043, 2.9, -10.044], [-2.513, 2.908, -10.025], [-1.266, 0.692, -10.033], [-1.258, 5.088, -10.013], [-3.777, 0.734, -9.998], [-2.522, -1.45, -8.472], [-2.511, 2.913, -8.467], [-5.039, -1.45, -8.47], [-5.047, 2.912, -8.471], [-1.26, 0.72, -8.467], [-1.258, 5.09, -8.451], [-3.773, 0.737, -8.441], [-3.776, -0.724, -7.963], [-2.51, 1.462, -7.95], [-3.782, 3.634, -7.965], [-5.038, 1.464, -7.955], [-1.263, -0.729, -7.957], [-1.26, 3.632, -7.956], [-5.04, -2.904, -7.962], [-2.514, 1.452, -6.406], [-3.775, 3.636, -6.418], [-3.779, -0.72, -6.416], [-5.034, 1.455, -6.412], [-1.259, -0.723, -6.412], [-1.26, 3.642, -6.41], [-5.032, -2.903, -6.414], [-3.773, -2.173, -5.908], [-5.037, 0.002, -5.9], [-2.518, -0.002, -5.898], [-3.776, 2.182, -5.906], [-1.254, 2.186, -5.908], [-6.292, 2.183, -5.906], [-2.521, 4.367, -5.899], [-3.773, -2.18, -4.368], [-5.038, -0.001, -4.362], [-2.521, 0.003, -4.359], [0.001, 0.008, -4.367], [-1.254, 2.183, -4.368], [-3.777, 2.179, -4.366], [-2.511, 4.361, -4.357], [-5.029, -1.454, -3.855], [-1.254, 5.097, -3.853], [-3.781, 0.726, -3.852], [-5.033, 2.911, -3.854], [-1.26, 0.729, -3.854], [-2.517, 2.902, -3.854], [-2.516, -1.453, -3.856], [-5.036, -1.454, -2.313], [-1.259, 5.088, -2.313], [-3.777, 0.727, -2.313], [-5.036, 2.907, -2.313], [-1.259, 0.727, -2.313], [-2.518, 2.907, -2.313], [-2.518, -1.454, -2.313], [-3.777, -0.727, -1.799], [-5.036, 1.454, -1.799], [-2.518, 1.454, -1.799], [-3.777, 3.634, -1.799], [-5.036, -2.907, -1.799], [-1.259, 3.634, -1.799], [-1.259, -0.727, -1.799], [-3.777, -0.727, -0.257], [-5.036, 1.454, -0.257], [-2.518, 1.454, -0.257], [-3.777, 3.634, -0.257], [-5.036, -2.907, -0.257], [-1.259, 3.634, -0.257], [-1.259, -0.727, -0.257], [-2.518, 0.0, 0.257], [-3.777, 2.18, 0.257], [-1.259, 2.18, 0.257], [-2.518, 4.361, 0.257], [-3.777, -2.18, 0.257], [-5.036, 0.0, 0.257], [-1.259, 6.541, 0.257], [-2.518, 0.0, 1.799], [-3.777, 2.18, 1.799], [-1.259, 2.18, 1.799], [-2.518, 4.361, 1.799], [-3.777, -2.18, 1.799], [-5.036, 0.0, 1.799], [-1.259, 6.541, 1.799], [-1.259, 0.727, 2.313], [-2.518, 2.907, 2.313], [-5.036, -1.454, 2.313], [-1.259, 5.088, 2.313], [-2.518, -1.454, 2.313], [-3.777, 0.727, 2.313], [-5.036, 2.907, 2.313], [-1.26, 0.726, 3.852], [-2.517, 2.905, 3.856], [-5.036, -1.455, 3.852], [-1.259, 5.089, 3.855], [-2.519, -1.454, 3.857], [-3.776, 0.721, 3.854], [-5.034, 2.909, 3.853], [-5.033, 1.456, 4.366], [-5.036, -2.909, 4.364], [-2.519, 1.45, 4.369], [-3.78, -0.73, 4.374], [-1.257, 3.634, 4.366], [-1.26, -0.726, 4.372], [-3.775, 3.633, 4.371], [-5.037, 1.451, 5.908], [-5.039, -2.909, 5.906], [-3.775, -0.732, 5.914], [-2.52, 1.459, 5.907], [-1.257, -0.731, 5.912], [-1.264, 3.633, 5.906], [-3.776, 3.629, 5.912], [-1.261, 2.182, 6.42], [-5.039, -0.003, 6.416], [-3.78, 2.176, 6.428], [-6.294, 2.178, 6.421], [-2.518, 4.357, 6.425], [-3.779, -2.186, 6.421], [-2.516, 0.005, 6.413], [-1.266, 2.177, 7.966], [-5.031, -0.003, 7.964], [-3.781, 2.182, 7.976], [-2.514, -0.005, 7.956], [-5.038, -4.366, 7.968], [-3.781, -2.18, 7.964], [-2.523, 4.357, 7.971], [-1.259, 0.722, 8.46], [-2.52, -1.454, 8.473], [-5.046, 2.914, 8.463], [-3.771, 0.72, 8.468], [-5.043, -1.456, 8.472], [-1.256, 5.081, 8.48], [-2.522, 2.904, 8.486], [-3.764, 0.718, 10.016], [-2.493, -1.479, 10.026], [-1.257, 0.711, 10.03], [-5.034, 2.906, 10.029], [-5.054, -1.46, 10.031], [-2.518, 2.901, 10.063], [-1.253, 5.094, 10.07], [-1.257, -0.733, 10.506], [-3.782, 3.621, 10.518], [-2.504, 1.43, 10.513], [-5.028, 1.478, 10.514], [-5.058, -2.91, 10.529], [-1.26, 3.636, 10.54], [-3.758, -0.78, 10.556], [-3.704, -1.009, 12.055], [-3.809, 0.996, 12.154], [-4.994, 3.225, 12.255], [-1.324, 0.468, 12.255], [-0.718, 3.001, 12.479], [-2.745, 4.436, 13.083], [-5.546, 1.322, 13.958], [-3.728, -0.813, 13.97], [-2.684, 1.862, 14.06], [-5.197, -2.892, 14.594], [-3.986, 3.404, 15.272], [-1.165, 3.868, 15.254], [-1.733, -0.499, 15.254], [-3.978, 0.807, 16.053], [-3.979, -1.766, 16.702], [-1.756, 2.048, 16.7], [-6.186, 2.052, 16.699], [-2.716, 4.427, 17.398], [-5.237, -0.29, 18.078], [-2.379, 0.222, 18.118], [-4.312, 2.46, 18.141], [-5.247, -2.871, 18.814], [-1.459, 5.535, 19.575], [-3.014, -1.574, 19.564], [-2.496, 2.827, 19.492]]}, "structure_relaxed_in_r2scan": {"lattice_angstrom": [[-1.259, 6.541, 0.0], [-5.035, -4.361, 0.0], [0.946, 0.491, 34.456]], "species": ["Pd", "V", "V", "V", "Pd", "V", "V", "V", "C", "C", "C", "C", "C", "C", "C", "C", "C", "C", "C", "C", "C", "C", "C", "C", "C", "C", "C", "C", "C", "C", "C", "C", "C", "C", "C", "C", "C", "C", "C", "C", "C", "C", "C", "C", "C", "C", "C", "C", "C", "C", "C", "C", "C", "C", "C", "C", "C", "C", "C", "C", "C", "C", "C", "C", "C", "C", "C", "C", "C", "C", "C", "C", "C", "C", "C", "C", "C", "C", "C", "C", "C", "C", "C", "C", "C", "C", "C", "C", "C", "C", "C", "C", "C", "C", "C", "C", "C", "C", "C", "C", "C", "C", "C", "C", "C", "C", "C", "C", "C", "C", "C", "C", "C", "C", "C", "C", "C", "C", "C", "C", "C", "C", "C", "C", "C", "C", "C", "C", "C", "C", "C", "C", "C", "C", "C", "C", "C", "C", "C", "C", "C", "C", "C", "C", "C", "C", "C", "C", "C", "C", "C", "C", "C", "C", "C", "C", "C", "C", "C", "C", "C", "C", "C", "C", "V", "V", "V", "V", "Pd", "V", "V", "V", "Pd", "V", "V", "V", "Pd", "V", "V", "V", "Pd", "V", "V", "V", "Pd", "V", "V", "V"], "cartesian_positions_angstrom": [[-4.925, 0.377, -14.305], [-1.531, 2.745, -13.788], [-2.25, 0.039, -13.316], [-4.79, -3.82, -13.174], [-3.688, 3.936, -12.864], [-4.672, -1.324, -12.268], [-1.383, 5.033, -12.152], [-3.592, 1.312, -12.238], [-1.348, 1.9, -12.093], [-1.277, 2.132, -10.57], [-1.25, 6.544, -10.541], [-2.531, 0.019, -10.546], [-3.768, -2.182, -10.533], [-5.028, 0.022, -10.522], [-2.529, 4.365, -10.523], [-3.773, 2.211, -10.467], [-2.525, -1.439, -10.073], [-5.026, -1.462, -10.047], [-5.037, 2.915, -10.055], [-2.513, 2.917, -10.037], [-1.258, 0.706, -10.042], [-1.258, 5.096, -10.023], [-3.774, 0.74, -10.012], [-2.52, -1.447, -8.485], [-2.507, 2.911, -8.475], [-5.039, -1.454, -8.475], [-5.039, 2.914, -8.479], [-1.255, 0.721, -8.481], [-1.258, 5.089, -8.46], [-3.776, 0.73, -8.458], [-3.777, -0.726, -7.969], [-2.511, 1.456, -7.966], [-3.774, 3.638, -7.977], [-5.034, 1.461, -7.962], [-1.262, -0.726, -7.966], [-1.256, 3.634, -7.964], [-5.035, -2.908, -7.97], [-2.514, 1.453, -6.422], [-3.774, 3.637, -6.427], [-3.777, -0.728, -6.421], [-5.038, 1.454, -6.418], [-1.26, -0.726, -6.419], [-1.256, 3.636, -6.417], [-5.038, -2.906, -6.422], [-3.777, -2.181, -5.911], [-5.034, 0.001, -5.908], [-2.518, -0.0, -5.909], [-3.776, 2.18, -5.915], [-1.258, 2.182, -5.908], [-6.293, 2.181, -5.91], [-2.516, 4.363, -5.909], [-3.775, -2.179, -4.367], [-5.036, 0.0, -4.368], [-2.517, 0.001, -4.367], [0.0, 0.004, -4.367], [-1.26, 2.183, -4.366], [-3.778, 2.181, -4.371], [-2.516, 4.361, -4.365], [-5.033, -1.453, -3.856], [-1.256, 5.091, -3.855], [-3.777, 0.726, -3.856], [-5.033, 2.91, -3.855], [-1.258, 0.728, -3.854], [-2.52, 2.907, -3.853], [-2.517, -1.452, -3.855], [-5.036, -1.454, -2.313], [-1.259, 5.088, -2.313], [-3.777, 0.727, -2.313], [-5.036, 2.907, -2.313], [-1.259, 0.727, -2.313], [-2.518, 2.907, -2.313], [-2.518, -1.454, -2.313], [-3.777, -0.727, -1.799], [-5.036, 1.454, -1.799], [-2.518, 1.454, -1.799], [-3.777, 3.634, -1.799], [-5.036, -2.907, -1.799], [-1.259, 3.634, -1.799], [-1.259, -0.727, -1.799], [-3.777, -0.727, -0.257], [-5.036, 1.454, -0.257], [-2.518, 1.454, -0.257], [-3.777, 3.634, -0.257], [-5.036, -2.907, -0.257], [-1.259, 3.634, -0.257], [-1.259, -0.727, -0.257], [-2.518, 0.0, 0.257], [-3.777, 2.18, 0.257], [-1.259, 2.18, 0.257], [-2.518, 4.361, 0.257], [-3.777, -2.18, 0.257], [-5.036, 0.0, 0.257], [-1.259, 6.541, 0.257], [-2.518, 0.0, 1.799], [-3.777, 2.18, 1.799], [-1.259, 2.18, 1.799], [-2.518, 4.361, 1.799], [-3.777, -2.18, 1.799], [-5.036, 0.0, 1.799], [-1.259, 6.541, 1.799], [-1.259, 0.727, 2.313], [-2.518, 2.907, 2.313], [-5.036, -1.454, 2.313], [-1.259, 5.088, 2.313], [-2.518, -1.454, 2.313], [-3.777, 0.727, 2.313], [-5.036, 2.907, 2.313], [-1.263, 0.73, 3.855], [-2.517, 2.911, 3.854], [-5.038, -1.454, 3.855], [-1.258, 5.09, 3.854], [-2.518, -1.449, 3.857], [-3.779, 0.728, 3.854], [-5.035, 2.914, 3.855], [-5.035, 1.458, 4.366], [-5.038, -2.908, 4.371], [-2.522, 1.457, 4.366], [-3.78, -0.726, 4.369], [-1.259, 3.637, 4.37], [-1.256, -0.724, 4.368], [-3.774, 3.637, 4.37], [-5.038, 1.456, 5.911], [-5.037, -2.904, 5.913], [-3.778, -0.722, 5.911], [-2.519, 1.458, 5.909], [-1.259, -0.725, 5.911], [-1.26, 3.639, 5.914], [-3.776, 3.64, 5.913], [-1.261, 2.184, 6.423], [-5.036, 0.004, 6.426], [-3.778, 2.183, 6.424], [-6.295, 2.182, 6.422], [-2.515, 4.364, 6.432], [-3.776, -2.176, 6.42], [-2.518, 0.003, 6.418], [-1.261, 2.187, 7.969], [-5.041, 0.006, 7.974], [-3.777, 2.186, 7.975], [-2.518, 0.001, 7.964], [-5.036, -4.361, 7.972], [-3.777, -2.171, 7.962], [-2.512, 4.364, 7.98], [-1.26, 0.73, 8.464], [-2.51, -1.452, 8.476], [-5.041, 2.921, 8.465], [-3.78, 0.724, 8.472], [-5.036, -1.449, 8.474], [-1.256, 5.091, 8.496], [-2.518, 2.911, 8.488], [-3.77, 0.739, 10.024], [-2.5, -1.463, 10.031], [-1.26, 0.717, 10.026], [-5.03, 2.923, 10.026], [-5.051, -1.454, 10.025], [-2.512, 2.914, 10.074], [-1.256, 5.101, 10.095], [-1.26, -0.727, 10.532], [-3.77, 3.636, 10.527], [-2.505, 1.453, 10.519], [-5.034, 1.499, 10.528], [-5.058, -2.905, 10.531], [-1.255, 3.644, 10.562], [-3.765, -0.779, 10.55], [-3.749, -1.037, 12.07], [-3.795, 0.957, 12.173], [-5.028, 3.271, 12.281], [-1.333, 0.524, 12.266], [-0.749, 3.076, 12.529], [-2.775, 4.53, 13.136], [-5.574, 1.388, 13.976], [-3.729, -0.75, 14.017], [-2.73, 1.973, 14.026], [-5.235, -2.828, 14.609], [-4.006, 3.457, 15.327], [-1.202, 3.94, 15.31], [-1.786, -0.443, 15.28], [-3.994, 0.864, 16.078], [-4.005, -1.693, 16.702], [-1.783, 2.109, 16.704], [-6.207, 2.107, 16.714], [-2.769, 4.485, 17.436], [-5.28, -0.242, 18.094], [-2.41, 0.288, 18.146], [-4.347, 2.499, 18.135], [-5.27, -2.811, 18.819], [-1.483, 5.593, 19.585], [-3.041, -1.517, 19.61], [-2.528, 2.843, 19.464]]}}], "notes_on_the_results": {"notes": ["the search could add or remove atoms at the chemical potentials given, as if from a reservoir, and the interface energy includes what that gained; had the two crystals been their only source, with pure elements left over, the same cells would give 3.25 J/m², or less if those elements reacted in turn"]}, "run_times": ["structure search with the learned potential PET-MAD, 2 runs (167 to 188 atoms): 1,193 to 1,310 s each on 16 vCPUs (AMD EPYC).", "r²SCAN relaxation in our DFT code, 2 runs (167 to 188 atoms): 323 to 345 s each on 16 vCPUs (AMD EPYC).", "r²SCAN single point in our DFT code (167 atoms): 949 s on 16 vCPUs (AMD EPYC).", "r²SCAN single point in our DFT code (188 atoms): 298 s on 16 vCPUs (Intel Xeon)."]}